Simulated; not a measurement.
{"formula": "CaAg2SnSe4", "space_group": "I222", "property": "electronic permittivity and Born charges", "method": {"name": "HSE06 perturbation theory, with the ions held, on the structure from r²SCAN+rVV10", "program": "dft", "known_error": "In our tests of HSE06 on 19 crystals without moments, the electronic permittivity was typically 2% from the measured one, and at worst 35% too low."}, "notes": ["The structure's stability wasn't tested in HSE06.", "The values leave out spin–orbit coupling.", "The remaining notes are on the crystal's structure and ground state.", "r²SCAN+rVV10 puts Cu's and Ag's filled d levels too high, so such a compound's gap is typically 0.6 to 1.1 eV too narrow, and can close."], "caution": "Some of these results are doubtful; see the notes after them.", "structure": {"cell": {"a": 7.154, "b": 7.429, "c": 7.817}, "sites": [["Ag", "4g", 0, 0.3013, 0], ["Ca", "2b", 0.5, 0, 0], ["Sn", "2c", 0, 0, 0.5], ["Se", "8k", 0.2029, 0.2037, 0.683]], "relaxed_in": "r²SCAN+rVV10", "starting_structure": "a calculated one from the Open Quantum Materials Database"}, "values": {"electronic_permittivity": null, "refractive_index": null, "principal_refractive_indices": null, "birefringence": null, "reflectance_below_the_gap": null, "electronic_polarisability_Å3_per_formula_unit": null, "electronic_permittivity_tensor": null, "born_charges_e": null}, "ground_state": {"method": "r²SCAN+rVV10", "program": "dft", "energy_above_hull_meV_per_atom": 69, "magnetic_order": "none"}, "notes_on_the_results": {"notes": ["Those differ slightly, which adds to the error of any difference between the runs, and can by itself fail a check.", "The numbers that follow are only as calculated, and are too unsure to count as results. The response to a field didn't converge with the k-points of our usual mesh, and no finer one was run.", "Electronic permittivity ε∞, with the ions held: 7.38 along a, 5.83 along b and 7.10 along c, with a mean of 6.77. Well below the gap and above the vibrations, the mean gives a refractive index of 2.602, and the birefringence is 0.302.", "Born charges in e, as means over directions: Ag +1.12 (principal values +0.49, +1.29 and +1.57), Ca +2.65 (principal values +2.24, +2.53 and +3.17), Sn +2.94 (principal values +2.64, +3.02 and +3.17), Se −1.96 (principal values −2.43, −1.85 and −1.58).", "Where the gap without exact exchange is narrow or closed, as it is here, HSE06's electronic permittivity can be far off."]}, "run_times": {"this_property": ["HSE06 single point (8 atoms, 45 k-points): 18 s on 16 vCPUs (Intel Xeon).", "HSE06 DFPT permittivity and Born charges with their ground state (8 atoms, 45 k-points): 12 min on 16 vCPUs (Intel Xeon).", "r²SCAN DFPT permittivity and Born charges with their ground state (8 atoms, 45 k-points): 3.2 min on 4 vCPUs (Intel Xeon).", "r²SCAN DFPT permittivity and Born charges with their ground state (8 atoms, 192 k-points, further k-points of its own for the field's response): 33 s on 16 vCPUs (Intel Xeon).", "Together these used 3.6 vCPU-hours."]}}